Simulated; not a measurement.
{"formula": "BaCr5S8", "space_group": "C2/m", "property": "magnetic moments under pressure", "method": {"name": "r²SCAN, from cells of slightly less and more volume with the shape and atoms relaxed, at 0 K", "program": "dft", "known_error": "In our tests of r²SCAN on three strongly magnetic metals, the net moment's fall with pressure was within 12% of the measured one in two of them, but three times too small in YFe₂, and in 29 crystals whose d ln m/d ln V was 1 or more, another meta-GGA found no magnetic order in half, and typically differed by a factor of two in the rest."}, "notes": ["r²SCAN can give V, Cr or Mn moments that are too large, or that the real metal lacks, and may then make it far too soft. In one test, on ten metals in which a third or more of the atoms were of those elements and had at least 1 μB, three bulk moduli were 24 to 43% below the measured ones, and the rest within 18%.", "The remaining notes are on the crystal's structure and ground state.", "Without a U, r²SCAN can turn an insulating sulfide or selenide with moments into a metal, as r²SCAN did GaV₄S₈ in our tests, though most such metals had no gap in HSE06 either.", "r²SCAN can give a metal moments that are too large, or that the real one lacks, and can choose the wrong order.", "r²SCAN's large moments on Cr made several metals' volumes over 5% too large in our tests.", "r²SCAN puts the magnetic metals Cr, Fe and Co too low in energy beside many of their compounds, so this crystal's energy above the hull may be too high."], "caution": "Some of these results are doubtful; see the notes after them.", "values": {"log_moment_slope_with_log_volume": 0.35, "hydrostatic_bulk_modulus_GPa": 69.5}, "structure": {"cell": {"a": 17.494, "b": 3.574, "c": 8.576, "beta": 105.42}, "sites": [["Ba", "2a", 0, 0, 0], ["Cr", "2d", 0, 0.5, 0.5], ["Cr", "4i", 0.1568, 0, 0.4711], ["Cr", "4i", 0.2056, 0, 0.8384], ["S", "4i", 0.0739, 0, 0.653], ["S", "4i", 0.2642, 0, 0.3445], ["S", "4i", 0.3359, 0, 0.0136], ["S", "4i", 0.4182, 0, 0.6856]], "relaxed_in": "r²SCAN", "starting_structure": "a calculated one from the Alexandria database"}, "ground_state": {"method": "r²SCAN", "program": "dft", "energy_above_hull_meV_per_atom": 23, "magnetic_order": "antiferromagnetic", "kind_of_order_is_decided_in_this_method": false}, "notes_on_the_results": {"notes": ["With 2% less and more volume (steps of 0.02 in ln V), and the shape and atoms relaxed, in the same magnetic order, the pressure changes by +1.45 and −1.33 GPa, which is a bulk modulus of 69.5 GPa. Each 1% of volume changes a by 0.33%, b by 0.31% and c by 0.42%, and the angles too.", "The integral of the spin density's size, which is 1.21 μB per atom, changes by −0.72% when squeezed and by +0.67% when stretched, so d ln m/d ln V is 0.35.", "Its elastic constants didn't settle whether the structure is mechanically stable, and these results are for it with its symmetry kept.", "The remaining notes are on the crystal's structure and ground state.", "The magnetic order is undecided, since the lowest states are too close to rank with confidence.", "The ground state's Fermi level lies about 0.1 eV above a gap of about 0.9 eV, with 2 electrons between them for every 28 atoms."]}, "run_times": {"this_property": ["r²SCAN relaxation in a fixed cell, 7 runs (28 atoms, 192 k-points, spin-polarised): from 38 s (1 step) to 97 s (4 steps) on 16 vCPUs (AMD EPYC), summing to 9.2 min."]}}